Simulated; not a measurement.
{"film": "Mo5Si3", "face": "Mo₅Si₃(110)", "precursor": "MoOCl4", "co_reactants": ["SiH3CH3"], "about": "A calculated cycle of thermal atomic layer deposition (ALD), in growth on one face of the film itself, so it says nothing of nucleation on another material. Its values are calculated, and use a measurement only where they say so. The precursor and the process may never have been tried, and volatility wasn't calculated. * marks an adsorbed species, (g) a gas and (s) a solid. Formulas show which atoms are joined, and no multiple bonds.", "caveat": "In rev-vdW-DF2's tests of this slab with Cl, CO and an adatom, a finer k-mesh than the energies' moved an energy of adsorption by up to 0.01 eV (0.7%), a wider cell (where the site was the same) by 0.010 eV (0.5%), and more held layers by 0.11 eV (5.8%), where the percentages are of those energies' mean size.", "series": ["Thermal ALD on Mo₅Si₃(110) with SiH3CH3, in which the metal's precursor changes", "Thermal ALD on Mo₅Si₃(110) from MoOCl4, in which the co-reactant changes", "Thermal ALD from MoOCl4 and SiH3CH3, in which the film or its face changes"], "conditions": "MoOCl4 at 10 Pa for 2 s, then SiH3CH3 at 100 Pa for 10 s, each followed by 5 s in vacuum.", "method": {"slab": "The slab was cut from the crystal at rev-vdW-DF2's lattice (a = 9.661, c = 4.905 Å), and is 6.8 Å thick, with its lowest 39% of atoms held and Si outermost. In rev-vdW-DF2 it had the lowest surface energy of 18 endings of 3 low-index faces that aren't polar, each in its smallest cell, at chemical potentials midway between those of the film's equilibria with its two neighbouring solids.", "dft": "Plane-wave PAW DFT in our DFT code. Each adsorbed fragment and each step was calculated alone on a slab about 11 to 14 Å wide. Learned potentials proposed poses and paths, and rev-vdW-DF2 gave the structures and the adsorbates' harmonic vibrations. r²SCAN+rVV10, optB88-vdW and RPBE are single points on those. optB88-vdW is close kin to rev-vdW-DF2, so their agreement shows little. RPBE has no dispersion, and can leave a molecule unbound on those structures, which acts as a false barrier to its landing, so its kinetics means little for bulky precursors.", "network": "The steps were listed by rule: the loss of each ligand, the scissions of small fragments, chosen transfers of H and of ligands, and the ways to volatile products. A step outside that list may be faster. A metal complex or silane that any of our cycles doses is taken only in the pose in which it lands, even where a step makes it on the face. Some have a form that is lower by 0.2 to about 2 eV, so such a step can be far too slow. No step here joins C* to C2*, which can matter. ", "rates": "Harmonic transition-state theory, on the adsorbates' own modes less a saddle's lowest, with those under 50 cm⁻¹ raised to that, and ideal gases with their full entropy. There's no tunnelling, and equivalent paths count once. Diffusion and a molecule's landing in its adsorbed state are assumed to have no barrier. An atom joins or leaves a solid, with no barrier, as a bare adatom. On a flat face a lone one usually lies well above the solid, so the last ligand may leave more easily at a real step or island. A metal atom can also do so with one of the face's O, as at a kink, and in a further run with one halogen. Either can give etching, which may or may not be real. Where DFT's layers of a compound film's own elements, or of Al or Zn, gather into islands, atoms also pass straight between those and the solids, which can speed etching as well as growth, though a step's values are a lone adatom's. Other atoms first have to leave theirs.", "simulation": "Our own mean-field rate equations, with 15 sites a nm² and nothing fitted to measurements, ran from the clean face for up to 100 cycles. Residues can go on building up for thousands, so even a growth that isn't marked as still changing may later fall, or stop. By-products never return, one with a metal, Si or B but no C or H leaves no faster than its vapour pressure in that functional allows (where it isn't also a reactant, and the calculated solids and 100 Pa of O2 can make it up; RPBE's is often many powers of ten above the others', and can give false etching), and the face keeps its structure. In a cycle, residues stay on top and block the face, and a solid that their chemical potentials favour is only noted. The precursor was also run by itself, on the steps that all its cycles on this face share, and once more with its metal's carbides, nitrides, oxides and phosphides free to grow and one atomic layer of the film within reach. Any carbon of its own can also become graphite, with no barrier, in a third such run, and in no other. In those three its own O, and its N except on a nitride, are crowded as its other fragments are. No other solid has a surface of its own, so the model can miss the growth of an oxide that ends a real window. The cycles ended sooner only where they repeated exactly, or were very slow to integrate. Any others are marked as still changing if their deposit varied by over 5% plus 0.005 atoms a nm² in the last 30, unless they swing. A swing's mean can depend on the time steps. The metal and each calculated compound of the film's two elements can grow, with no barrier to nucleation or to mixing, though a bare metal atom reaches a compound only through its pure solid, and one atomic layer of the earlier film can react in each cycle, or in the whole of a reactant's run by itself. Many windows rest on that depth. Si or B that nothing takes up stays adsorbed, so its dose limits itself by assumption. Bare foreign adatoms that are under 1e-20 a site name no solid, unless the face also holds islands of them, or bare carbon chains.", "crowding": "A fragment's binding weakens as in DFT's layers of it, or of one with the same two or more atoms other than H, and steeply beyond the densest, which a small cell can make too sharp for a large ligand. Any other, and NH3, is raised by the layer's spreading pressure times its van der Waals footprint, and if it's volatile by at most its binding. Any attraction in DFT's layers is left out, unless single atoms gather into islands. A gas with a calculated vapour pressure counts as volatile above 1e-4 Pa, a sharp switch that can itself start or stop the growth. Only this cycle's own layers lend their curves, so another cycle on this face may crowd the same fragment differently. A molecule that may lie on top of the layer takes almost no room, so one that evaporates slowly can pile up past a layer. A metal complex's saddle is raised as its reactants are, and any other by the mean of its two sides. There are no hydrogen bonds between unlike species, so NH3 and H2O are hindered too much. In 5678 of our rev-vdW-DF2 calculations of a fragment or a saddle in a layer of another, made after this rule was chosen, the mean rise was 0.52 eV, and 0.80 eV by this rule, whose mean error was 0.50 eV (77% of the rises' mean size). 40% of those layers were of O, CO, Cl or F, and 75% on pure metals. A full layer can jam, since a step's products need their whole size in it, which can give a false lack of growth. Growth can be very sensitive to those sizes: making one residue 7% smaller cut one cycle's a hundredfold, and giving fragments that differ only in H their own sizes, in place of one, moved some onsets by over 200 K, in several functionals alike. The model also assumes that H crowds only H, that bare metal atoms crowd only each other, that a co-reactant's own O, N, halogen, Si, B, Al or Zn species crowd only each other (but for O beside a halide or oxide precursor), and that all the rest crowd each other. In DFT's layers those groups do crowd each other. The assumption stands in for a real layer's defects and for reactions on top of it, so the groups' amounts can add up to more than a real face holds. One further run has a single group."}, "checks_against_measurements": ["This model missed our pass mark against published processes (70% of each outcome right, and temperatures within 50 K, better than guessing their median and 75% in order). So did an earlier version, whose cases guided its changes. It ran at its own doses, on flat faces, and is fitted to no case, but wasn't built blind to any. Growth counted, self-limited or not, at any temperature that the paper tried, unless one foreign solid stayed favoured. The figures are rev-vdW-DF2's. Its new cases are too few for a pass. Of 6 processes that grew the metal, it grew it in 3, but all of those are just old cases with one more dose. In 6 that grew an oxide or a nitride, it grew no metal, but nothing else either. For 7 precursors, its temperatures of decomposition were a mean 219 K from the published ones (42% of the absolute temperature; +162 K with its sign), or 120 K (23%; +40 K) if their carbon can become graphite, against 85 K for guessing their median. Many of the published ones are only upper bounds, and one is disputed. On the old cases, which are no test of the changes, it grew the metal in 19 of the 24 that did (RPBE in 4, and rev-vdW-DF2 in 2 if every adsorbate crowds every other), and wrongly in 3 of the 11 that didn't. It was off by 78 K (16%; +58 K) in 18 lowest reported temperatures of growth, against 47 K for guessing, and by 267 K (50%; +255 K) in 8 of decomposition, or 126 K (24%; +37 K) with graphite, against 86 K. Temperatures outside 50 to 650 °C count as those ends, and without graphite 9 of the 15 precursors didn't decompose below 650 °C. Most of the processes that grew the metal burn the ligands of Ru, Rh or Ir, and none confirms the model's growth from a chloride, or of a silicide or an aluminide.", "The model also missed our pass mark on published processes for Co, Cu, Ni, Pt, W and four nitrides, with no silicide or aluminide among them. They were listed beforehand, but the model was then changed after runs on closely related cycles, and a few weren't calculated. In rev-vdW-DF2 it grew the metal in 13 of 15 that did (7 if every adsorbate crowds every other, and 4 in RPBE), though two of those were only a Cu precursor's own decomposition. The count stayed at 13 until more of nitrogen's steps were added, which made it 14, but that came after these results had been seen, so the gain is no test. It grew the metal in just 2 of 12 more that had been set aside as poorer tests. It grew a conducting nitride in 2 of 10 that did, and only from 450 °C. Of 28 that gave an oxide, another nitride or nothing, it wrongly grew the conductor in 11 (4 with that crowding), and nothing in 14. With O₂ or O₃ as the only co-reactant, all 12 processes of Co, Cu, Ni and W really gave oxides, but it gave the metal in 7. It was off by a mean 122 K (23% of the absolute temperature; +89 K with its sign) in 11 lowest reported temperatures of growth, most of all on the nitrides, against 79 K for guessing their median. In 11 temperatures of decomposition, many only bounds and none on Cu or Ni, it was off by 264 K (51%; +264 K), or 135 K (26%; +84 K) with graphite, against 66 K. Those figures count as 650 °C the 2 that didn't grow below that, and the 7 that didn't decompose (1 with graphite).", "Against the tabulated enthalpies of 26 whole reactions of 12 precursors (halides, carbonyls and RuO₄), for each molecule of precursor, the mean absolute error was 1.57 eV (47% of the mean size) in rev-vdW-DF2, 1.59 (47%) in r²SCAN+rVV10, 1.94 (57%) in optB88-vdW and 1.76 (52%) in RPBE. Every one was too far uphill in every method, so the methods' spread doesn't show this error. VASP repeated three of them in all but RPBE, and was a further 0.05 to 0.36 eV uphill (2% to 13% of the error). In rev-vdW-DF2, 93 differences between them of over 0.3 eV (5.1 on average) were 15% off, and 95% had the right sign. So rev-vdW-DF2 missed our pass mark (0.5 eV and 15%). For 3 that burn two precursors' ligands, the mean absolute error was 5.53 eV (8.9% of the mean size) in rev-vdW-DF2, 4.46 (7.1%) in r²SCAN+rVV10, 5.67 (9.1%) in optB88-vdW and 4.88 (7.8%) in RPBE. So rev-vdW-DF2 missed our pass mark (the same).", "Against 15 barriers of small molecules on Ru, Rh, Ir and NiAl, derived from measurements (three are those of functionals that match molecular beams, one of them RPBE), the mean absolute error was 0.41 eV (46% of the mean size) in rev-vdW-DF2, 0.50 (55%) in r²SCAN+rVV10, 0.35 (39%) in optB88-vdW and 0.16 (18%) in RPBE. On average rev-vdW-DF2 put the 7 from the gas 0.56 eV (77%) too low, the 5 splittings on the surface 0.29 eV (31%) too low and the 3 recombinations 0.28 eV (22%) too high. In rev-vdW-DF2, 29 differences between them of over 0.2 eV (0.87 on average) were 58% off, and 86% had the right sign. So rev-vdW-DF2 missed our pass mark (0.2 eV and 25%, with differences under 50% off and 85% right in sign). RPBE met it. Trends between faces are barely tested. No measured case had a halogen, a precursor or a large ligand, or was on Mo or a silicide.", "Against 9 binding energies of H, O and small molecules on Ru, Rh and Ir, derived from measurements, the mean absolute error was 0.33 eV (29% of the mean size) in rev-vdW-DF2, 0.49 (43%) in r²SCAN+rVV10, 0.33 (29%) in optB88-vdW and 0.29 (25%) in RPBE. In rev-vdW-DF2, all of them were too strong. RPBE's error is mostly that of NH₃ and two alkanes, which it binds too weakly or not at all. In rev-vdW-DF2, 7 differences between them of over 0.2 eV (0.61 on average) were 25% off, and 100% had the right sign. So rev-vdW-DF2 missed our pass mark (0.2 eV and 25%, with differences under 50% off and 85% right in sign). Trends between faces are barely tested. No measured case had a halogen, a precursor or a large ligand, or was on Mo or a compound."], "this_network": {"fragments": 77, "steps": {"with a saddle": 121, "with no saddle on their lowest proposed path": 1, "with an estimated top": 6, "dropped, since a fragment of theirs falls apart by itself": 1}, "layers": 16}, "how_steps_are_given": "Each functional's list is the reaction energy and the barrier (electronic, in eV), and log10 of the rate constant per second at 200, 300 and 400 °C. All are for the bare face, and count from reactants that lie apart, so crowding changes them. A rate is the constant times each reactant's coverage, and a landing's is for one site at its dose's pressure. The bonds and the prefactor are rev-vdW-DF2's, and the prefactor goes with the electronic barrier at 300 °C. The lists of fastest steps rank only scissions, chosen transfers and desorption, and not additions or most other reverse steps, which may be faster.", "cycle": {"simulation": "rev-vdW-DF2's at 400 °C", "outcome": "no growth of Mo5Si3, with solid SiO2 favoured", "route": "A closed route for one unit of film, which doesn't run at any useful rate. It's pieced together from the commonest steps in any of that simulation's cycles, with a preference for taking up a co-reactant and for ordinary by-products.", "net": {"reaction": "5 MoOCl4(g) + 8 SiH3CH3(g) → Mo5Si3(s) + 5 SiCl4(g) + 3/2 C2H4(g) + 5 CO(g) + 21 H2(g)", "electronic energy, and free energy at 200, 300 and 400 °C with each gas at 1 bar, in eV": {"rev-vdW-DF2": [-0.12, -12.79, -14.95, -17.15], "r²SCAN+rVV10": [0.19, -12.48, -14.64, -16.84], "optB88-vdW": [1.18, -11.49, -13.66, -15.85], "RPBE": [1.22, -11.46, -13.62, -15.81]}, "agreement": "The functionals agree on the sign at 300 °C, where they differ by up to 1.33 eV, or 9% of its mean size.", "by_other_methods": {"about": "Enthalpy at 298 K, partly from measurement. The gases and the solid's free atoms are in each method, in Gaussians, with rev-vdW-DF2's vibrations. The atoms condense by their elements' measured enthalpies of sublimation (CRC Handbook, 2000), and a compound forms from its elements in rev-vdW-DF2. It has no spin–orbit coupling, whose lowering of a heavy atom would put deposition further downhill. No rate or simulation uses it. Against the tabulated enthalpies of 12 reductions of gaseous halides and oxides by H₂, the mean absolute error was 0.46 eV (20% of the mean size) in ωB97M-V, 0.55 (23%) in ωB97M(2) and 0.35 (15%) in CCSD(T). So ωB97M-V missed our pass mark (0.5 eV and 15%). On the 26 reactions by which the slabs' methods were checked, the mean absolute error was 0.72 eV (21% of the mean size) in ωB97M-V, 0.85 (25%) in ωB97M(2) and 0.32 (9.4%) in CCSD(T). On the 3 that burn ligands, the mean absolute error was 1.68 eV (2.7% of the mean size) in ωB97M-V, 1.68 (2.7%) in ωB97M(2) and 0.32 (2.1%) in CCSD(T) (on the 1 that gave a value). No scored case had Rh or Ir.", "enthalpy_at_25_°C_eV": {"CCSD(T)": -11.76, "ωB97M-V": -12.99, "ωB97M(2)": -8.68}}}, "doses": [{"dose": "MoOCl4", "sum": "5 MoOCl4(g) + 8 Si* → Mo5Si3(s) + 5 SiCl4(g) + 5 O*", "steps": [{"step": "MoOCl4(g) → MoOCl4*", "times": "5", "rev-vdW-DF2": [-3.47, 0.0, 3.7, 3.7, 3.6], "r²SCAN+rVV10": [-3.83, 0.0, 3.7, 3.7, 3.6], "optB88-vdW": [-3.39, 0.0, 3.7, 3.7, 3.6], "RPBE": [-1.52, 0.0, 3.7, 3.7, 3.6]}, {"step": "MoOCl4* → MoOCl3* + Cl*, with no saddle by assumption", "times": "5", "note": "Many starts of MoOCl4* fell apart as they relaxed on the learned potential PET-MAD, so the simulation lets it split and rejoin with no saddle, beside any path that has one. DFT didn't test that.", "reaction_energy_eV": {"rev-vdW-DF2": -1.19, "r²SCAN+rVV10": -1.21, "optB88-vdW": -1.22, "RPBE": -1.22}}, {"step": "MoOCl3* → MoOCl2* + Cl*", "times": "5", "rev-vdW-DF2": [-0.74, 0.18, 10.7, 11.0, 11.2], "r²SCAN+rVV10": [-0.8, 0.19, 10.6, 11.0, 11.2], "optB88-vdW": [-0.72, 0.17, 10.8, 11.1, 11.3], "RPBE": [-0.57, 0.16, 10.9, 11.2, 11.4], "bonds_at_the_saddle": "Mo–Cl 3.33 Å", "log10_prefactor": 12.6}, {"step": "MoOCl2* → MoOCl* + Cl*", "times": "5", "rev-vdW-DF2": [-0.13, 0.85, 4.9, 6.4, 7.5], "r²SCAN+rVV10": [-0.09, 0.92, 4.1, 5.8, 7.0], "optB88-vdW": [-0.17, 0.78, 5.6, 7.1, 8.1], "RPBE": [-0.17, 0.48, 8.8, 9.7, 10.3], "bonds_at_the_saddle": "Mo–Cl 3.90 Å", "log10_prefactor": 13.9}, {"step": "MoOCl* → MoO* + Cl*", "times": "5", "note": "Its lowest proposed path only rose, with no saddle, so the barrier is a lower bound for that path.", "rev-vdW-DF2": [0.12, 0.19, 10.5, 10.9, 11.1], "r²SCAN+rVV10": [0.19, 0.21, 10.4, 10.7, 11.0], "optB88-vdW": [0.1, 0.17, 10.7, 11.0, 11.3], "RPBE": [-0.26, 0.14, 11.1, 11.3, 11.5], "log10_prefactor": 12.6}, {"step": "MoO* → Mo(s) + O*, as at a kink, with no saddle by assumption", "times": "5", "reaction_energy_eV": {"rev-vdW-DF2": -1.42, "r²SCAN+rVV10": -1.5, "optB88-vdW": -1.4, "RPBE": -0.92}}, {"step": "5/3 Mo(s) + Si* → 1/3 Mo5Si3(s)", "times": "3", "reaction_energy_eV": {"rev-vdW-DF2": -1.21, "r²SCAN+rVV10": -1.34, "optB88-vdW": -1.14, "RPBE": -1.21}}, {"step": "Cl* + Si* → SiCl*", "times": "5", "rev-vdW-DF2": [0.14, 1.08, 1.7, 3.7, 5.1], "r²SCAN+rVV10": [0.13, 1.22, 0.1, 2.4, 4.0], "optB88-vdW": [0.09, 1.03, 2.2, 4.1, 5.4], "RPBE": [-0.01, 0.91, 3.4, 5.1, 6.3], "bonds_at_the_saddle": "Si–Cl 2.17 Å", "log10_prefactor": 13.1}, {"step": "SiCl* + Cl* → SiCl2*", "times": "5", "rev-vdW-DF2": [0.33, 1.11, 1.0, 3.1, 4.5], "r²SCAN+rVV10": [0.36, 1.24, -0.3, 1.9, 3.6], "optB88-vdW": [0.3, 1.1, 1.1, 3.2, 4.6], "RPBE": [0.22, 1.1, 1.1, 3.1, 4.6], "bonds_at_the_saddle": "Si–Cl 3.04 Å", "log10_prefactor": 12.8}, {"step": "SiCl2* + Cl* → SiCl3*", "times": "5", "rev-vdW-DF2": [0.82, 1.13, 0.7, 2.8, 4.2], "r²SCAN+rVV10": [0.86, 1.19, 0.0, 2.3, 3.8], "optB88-vdW": [0.83, 1.15, 0.5, 2.6, 4.1], "RPBE": [0.8, 0.99, 2.1, 4.0, 5.2], "bonds_at_the_saddle": "Si–Cl 2.43 Å", "log10_prefactor": 12.7}, {"step": "SiCl3* + Cl* → SiCl4*", "times": "5", "rev-vdW-DF2": [1.62, 2.14, -9.8, -5.8, -3.0], "r²SCAN+rVV10": [1.55, 2.21, -10.5, -6.4, -3.5], "optB88-vdW": [1.54, 2.12, -9.6, -5.6, -2.9], "RPBE": [0.87, 1.73, -5.4, -2.2, 0.1], "bonds_at_the_saddle": "Si–Cl 2.23 Å", "log10_prefactor": 13.0}, {"step": "SiCl4* → SiCl4(g)", "times": "5", "rev-vdW-DF2": [0.4, 0.4, 12.0, 12.6, 12.9], "r²SCAN+rVV10": [0.43, 0.43, 11.8, 12.3, 12.7], "optB88-vdW": [0.51, 0.51, 10.8, 11.6, 12.1], "RPBE": [-0.22, 0.0, 13.0, 13.1, 13.1], "log10_prefactor": 16.1}]}, {"dose": "SiH3CH3", "sum": "8 SiH3CH3(g) + 5 O* → 3/2 C2H4(g) + 5 CO(g) + 21 H2(g) + 8 Si*", "steps": [{"step": "SiH3CH3(g) → SiH3CH3*", "times": "8", "rev-vdW-DF2": [-1.25, 0.0, 5.1, 5.0, 5.0], "r²SCAN+rVV10": [-1.38, 0.0, 5.1, 5.0, 5.0], "optB88-vdW": [-1.15, 0.0, 5.1, 5.0, 5.0], "RPBE": [-0.49, 0.0, 5.1, 5.0, 5.0]}, {"step": "SiH3CH3* → SiH2CH3* + H*, with no saddle by assumption", "times": "8", "note": "Many starts of SiH3CH3* fell apart as they relaxed on the learned potential PET-MAD, so the simulation lets it split and rejoin with no saddle, beside any path that has one. DFT didn't test that.", "reaction_energy_eV": {"rev-vdW-DF2": -0.69, "r²SCAN+rVV10": -0.7, "optB88-vdW": -0.73, "RPBE": -0.69}}, {"step": "SiH2CH3* → SiHCH3* + H*", "times": "8", "rev-vdW-DF2": [-0.06, 0.62, 6.7, 7.8, 8.6], "r²SCAN+rVV10": [-0.13, 0.6, 6.9, 8.0, 8.7], "optB88-vdW": [0.02, 0.66, 6.3, 7.4, 8.3], "RPBE": [-0.03, 0.53, 7.6, 8.6, 9.2], "bonds_at_the_saddle": "Si–H 1.83 Å", "log10_prefactor": 13.2}, {"step": "SiHCH3* → SiCH3* + H*", "times": "8", "rev-vdW-DF2": [-0.3, 0.33, 9.7, 10.2, 10.6], "r²SCAN+rVV10": [-0.32, 0.26, 10.5, 10.9, 11.2], "optB88-vdW": [-0.31, 0.33, 9.7, 10.2, 10.6], "RPBE": [-0.31, 0.16, 11.5, 11.7, 11.9], "bonds_at_the_saddle": "Si–H 1.89 Å", "log10_prefactor": 13.1}, {"step": "SiCH3* → CH3* + Si*", "times": "8", "rev-vdW-DF2": [0.54, 1.45, -2.9, -0.2, 1.6], "r²SCAN+rVV10": [0.59, 1.62, -4.6, -1.7, 0.4], "optB88-vdW": [0.63, 1.51, -3.5, -0.8, 1.2], "RPBE": [0.7, 1.6, -4.5, -1.6, 0.5], "bonds_at_the_saddle": "C–Si 2.22 Å", "log10_prefactor": 12.5}, {"step": "CH3* → CH2* + H*", "times": "8", "rev-vdW-DF2": [-0.02, 0.89, 4.6, 6.1, 7.1], "r²SCAN+rVV10": [-0.08, 0.97, 3.8, 5.4, 6.5], "optB88-vdW": [-0.02, 0.92, 4.4, 5.9, 7.0], "RPBE": [-0.09, 0.92, 4.4, 5.9, 6.9], "bonds_at_the_saddle": "C–H 1.88 Å", "log10_prefactor": 14.0}, {"step": "CH2* → CH* + H*", "times": "13/2", "rev-vdW-DF2": [-0.2, 0.59, 7.9, 8.8, 9.4], "r²SCAN+rVV10": [-0.19, 0.61, 7.6, 8.6, 9.2], "optB88-vdW": [-0.17, 0.64, 7.3, 8.3, 9.0], "RPBE": [-0.02, 0.67, 7.0, 8.0, 8.8], "bonds_at_the_saddle": "C–H 1.60 Å", "log10_prefactor": 13.9}, {"step": "CH2* + CH* → CH2CH*", "times": "3/2", "rev-vdW-DF2": [0.05, 1.03, 1.9, 3.8, 5.2], "r²SCAN+rVV10": [0.21, 1.16, 0.5, 2.7, 4.2], "optB88-vdW": [0.04, 1.05, 1.6, 3.6, 5.0], "RPBE": [0.12, 1.09, 1.3, 3.3, 4.8], "bonds_at_the_saddle": "C–C 1.98 Å", "log10_prefactor": 12.9}, {"step": "CH* → C* + H*", "times": "5", "rev-vdW-DF2": [0.64, 1.54, -2.2, 0.5, 2.3], "r²SCAN+rVV10": [0.65, 1.59, -2.8, 0.0, 1.9], "optB88-vdW": [0.63, 1.58, -2.7, 0.1, 2.0], "RPBE": [0.69, 1.59, -2.8, 0.0, 1.9], "bonds_at_the_saddle": "C–H 1.70 Å", "log10_prefactor": 14.0}, {"step": "CH2CH* + H* → C2H4*", "times": "3/2", "rev-vdW-DF2": [-0.18, 0.6, 6.4, 7.5, 8.3], "r²SCAN+rVV10": [-0.25, 0.56, 6.9, 7.9, 8.6], "optB88-vdW": [-0.19, 0.66, 5.8, 7.0, 7.9], "RPBE": [-0.43, 0.53, 7.2, 8.1, 8.8], "bonds_at_the_saddle": "C–H 1.65 Å", "log10_prefactor": 12.8}, {"step": "C2H4* → C2H4(g)", "times": "3/2", "rev-vdW-DF2": [1.45, 1.45, 2.0, 4.5, 6.3], "r²SCAN+rVV10": [1.62, 1.62, 0.2, 3.0, 5.0], "optB88-vdW": [1.42, 1.42, 2.3, 4.8, 6.5], "RPBE": [0.92, 0.92, 7.7, 9.2, 10.3], "log10_prefactor": 17.3}, {"step": "C* + O* → CO*", "times": "5", "rev-vdW-DF2": [0.18, 2.13, -9.3, -5.3, -2.6], "r²SCAN+rVV10": [0.29, 2.38, -12.0, -7.5, -4.5], "optB88-vdW": [0.19, 2.17, -9.8, -5.7, -2.9], "RPBE": [-0.2, 2.34, -11.6, -7.2, -4.2], "bonds_at_the_saddle": "C–O 1.76 Å", "log10_prefactor": 13.4}, {"step": "CO* → CO(g)", "times": "5", "rev-vdW-DF2": [1.63, 1.63, -1.0, 1.9, 3.9], "r²SCAN+rVV10": [1.72, 1.72, -1.8, 1.2, 3.3], "optB88-vdW": [1.61, 1.61, -0.7, 2.1, 4.1], "RPBE": [1.22, 1.22, 3.4, 5.5, 7.0], "log10_prefactor": 16.3}, {"step": "2 H* → H2*", "times": "21", "note": "Its top is the highest of several saddles.", "rev-vdW-DF2": [1.01, 1.18, 2.1, 4.3, 6.0], "r²SCAN+rVV10": [1.17, 1.29, 0.9, 3.4, 5.2], "optB88-vdW": [0.96, 1.14, 2.5, 4.7, 6.3], "RPBE": [0.86, 1.11, 2.8, 5.0, 6.5], "bonds_at_the_saddle": "H–H 0.76 Å", "log10_prefactor": 14.8}, {"step": "H2* → H2(g)", "times": "21", "rev-vdW-DF2": [0.06, 0.06, 11.4, 11.4, 11.3], "r²SCAN+rVV10": [0.05, 0.05, 11.5, 11.4, 11.4], "optB88-vdW": [0.07, 0.07, 11.3, 11.2, 11.2], "RPBE": [-0.01, 0.0, 12.2, 12.0, 11.8], "log10_prefactor": 11.9}]}]}, "competing_reactions": {"fastest_steps_of_each_reactant_and_ligand": {"MoOCl4*": [{"step": "MoOCl4* → MoOCl3* + Cl*", "rev-vdW-DF2": [-1.19, 0.1, 11.9, 12.1, 12.2], "r²SCAN+rVV10": [-1.21, 0.12, 11.7, 11.9, 12.1], "optB88-vdW": [-1.22, 0.08, 12.1, 12.3, 12.4], "RPBE": [-1.22, 0.06, 12.4, 12.5, 12.5], "bonds_at_the_saddle": "Mo–Cl 3.06 Å", "log10_prefactor": 13.0}, {"step": "MoOCl4* → MoCl4* + O*", "note": "In DFT further bonds parted beyond its top.", "rev-vdW-DF2": [-1.01, 0.32, 9.7, 10.2, 10.6], "r²SCAN+rVV10": [-1.07, 0.31, 9.7, 10.3, 10.7], "optB88-vdW": [-1.02, 0.31, 9.7, 10.2, 10.7], "RPBE": [-1.01, 0.31, 9.8, 10.3, 10.7], "bonds_at_the_saddle": "Mo–O 2.34 Å", "log10_prefactor": 13.0}, {"step": "MoOCl4* + Si* → MoOCl3* + SiCl*", "rev-vdW-DF2": [-1.05, 1.01, 2.8, 4.7, 6.0], "r²SCAN+rVV10": [-1.08, 1.09, 1.9, 4.0, 5.4], "optB88-vdW": [-1.13, 0.88, 4.3, 5.9, 7.0], "RPBE": [-1.23, 0.75, 5.6, 7.0, 8.0], "bonds_at_the_saddle": "Mo–Cl 3.04 Å, Cl–Si 2.20 Å", "log10_prefactor": 13.6}, {"step": "MoOCl4* → MoOCl4(g)", "rev-vdW-DF2": [3.47, 3.47, -17.6, -11.3, -6.9], "r²SCAN+rVV10": [3.83, 3.83, -21.4, -14.5, -9.7], "optB88-vdW": [3.39, 3.39, -16.7, -10.6, -6.3], "RPBE": [1.52, 1.52, 3.2, 5.8, 7.7], "log10_prefactor": 19.2}], "SiH3CH3*": [{"step": "SiH3CH3* → SiH2CH3* + H*", "rev-vdW-DF2": [-0.69, 0.02, 12.7, 12.7, 12.7], "r²SCAN+rVV10": [-0.7, 0.03, 12.6, 12.7, 12.7], "optB88-vdW": [-0.73, 0.02, 12.7, 12.7, 12.7], "RPBE": [-0.69, 0.02, 12.8, 12.8, 12.8], "bonds_at_the_saddle": "Si–H 1.95 Å", "log10_prefactor": 12.9}, {"step": "SiH3CH3* → SiH3CH3(g)", "rev-vdW-DF2": [1.25, 1.25, 3.6, 5.8, 7.3], "r²SCAN+rVV10": [1.38, 1.38, 2.2, 4.7, 6.4], "optB88-vdW": [1.15, 1.15, 4.7, 6.8, 8.2], "RPBE": [0.49, 0.49, 11.7, 12.5, 13.0], "log10_prefactor": 16.8}, {"step": "SiH3CH3* → SiH3* + CH3*", "rev-vdW-DF2": [-0.2, 1.77, -5.9, -2.7, -0.4], "r²SCAN+rVV10": [-0.17, 1.87, -7.0, -3.6, -1.2], "optB88-vdW": [-0.23, 1.85, -6.7, -3.4, -1.0], "RPBE": [-0.05, 1.95, -7.8, -4.3, -1.8], "bonds_at_the_saddle": "C–Si 2.32 Å", "log10_prefactor": 12.9}]}, "the_precursor_alone": {"about": "One dose and purge of the precursor on the clean face at 400 °C, in rev-vdW-DF2's simulation.", "gases_given_off_less_taken_up_per_nm2": {"MoOCl4(g)": -930, "MoOCl3(g)": 920, "Cl2(g)": 450, "MoCl4(g)": 9.5, "SiCl4(g)": 5.6, "MoO2Cl2(g)": 0.023, "Cl(g)": 0.012}, "left_on_each_nm2": {"O*": 10, "Cl*": 1.0, "MoCl3*": 0.77}, "doubt": "For its gases to leave at 400 °C, the model's crowding has to weaken their binding: Cl2's by at least 2.6 eV. On a real face they may stay, or react in another way.", "one_of_its_routes": "MoOCl4(g) → MoOCl3(g) + 1/2 Cl2(g)", "steps": [{"step": "MoOCl4(g) → MoOCl4*", "values": "as above"}, {"step": "MoOCl4* → MoOCl3* + Cl*, with no saddle by assumption", "values": "as above"}, {"step": "MoOCl3* → MoOCl3(g)", "rev-vdW-DF2": [3.43, 3.43, -16.0, -9.8, -5.5], "r²SCAN+rVV10": [3.58, 3.58, -17.6, -11.2, -6.6], "optB88-vdW": [3.34, 3.34, -15.0, -9.0, -4.8], "RPBE": [1.63, 1.63, 3.2, 6.0, 8.0], "log10_prefactor": 20.3}, {"step": "2 Cl* → Cl2(g)", "times": "1/2", "note": "No minimum was found for Cl2*, whose pieces stand for it.", "rev-vdW-DF2": [4.95, 4.95, -36.1, -27.0, -20.7], "r²SCAN+rVV10": [5.28, 5.28, -39.6, -30.0, -23.2], "optB88-vdW": [5.01, 5.01, -36.7, -27.6, -21.2], "RPBE": [4.1, 4.1, -27.1, -19.6, -14.4], "log10_prefactor": 16.5}]}, "by_thermodynamics": {"about": "Each reactant's most favourable overall reaction by itself or with the film, whatever its rate, among the calculated solids and this network's gases, by rev-vdW-DF2's free energy at 300 °C.", "MoOCl4": {"reaction": "11/8 Mo5Si3(s) + MoOCl4(g) → 21/8 Mo3Si(s) + 1/2 SiO2(s) + SiCl4(g)", "electronic energy, and free energy at 200, 300 and 400 °C with each gas at 1 bar, in eV": {"rev-vdW-DF2": [-3.15, -2.91, -2.87, -2.82], "r²SCAN+rVV10": [-3.61, -3.37, -3.33, -3.28], "optB88-vdW": [-3.27, -3.03, -2.99, -2.94], "RPBE": [-2.65, -2.41, -2.37, -2.33]}, "agreement": "The functionals agree on the sign at 300 °C, where they differ by up to 0.96 eV, or 33% of its mean size."}, "SiH3CH3": {"reaction": "3/7 Mo5Si3(s) + SiH3CH3(g) → 8/7 MoSi2(s) + MoC(s) + 3 H2(g)", "electronic energy, and free energy at 200, 300 and 400 °C with each gas at 1 bar, in eV": {"rev-vdW-DF2": [-0.16, -1.35, -1.52, -1.71], "r²SCAN+rVV10": [0.06, -1.12, -1.3, -1.48], "optB88-vdW": [0.1, -1.09, -1.27, -1.45], "RPBE": [0.47, -0.71, -0.89, -1.07]}, "agreement": "The functionals agree on the sign at 300 °C, where they differ by up to 0.63 eV, or 51% of its mean size."}}, "decomposition_in_the_gas": {"method": "Single points in Gaussian bases in our DFT code, on PBE0-D3(BJ) structures, for the single steps that a search with the learned potential OrbMol-v2 found likeliest. Saddles have transition-state theory's rates, and bonds that break without one a ceiling, from rejoining at every collision. The rates are for 10 Pa of the vapour in 100 Pa of N2, and are forward ones alone, so less is lost where the products rejoin. Surfaces, chains and routes of several steps aren't counted, and can be far faster. Against 5 measured rates of silanes' and aluminium alkyls' eliminations at high pressure, the rates were off by a mean factor of 18.1 in ωB97M-V, 19.8 in PBE0-D3(BJ) and 86.0 in r²SCAN-D4. As free-energy barriers, in ωB97M-V, 8 differences between them of over 0.2 eV (0.68 on average) were 29% off, and 100% had the right sign. So ωB97M-V missed our pass mark (tenfold, with differences under 50% off and 85% right in sign). No transition metal's rate was checked, nor the slowing at low pressure. These rates aren't in the simulation.", "MoOCl4": {"fastest_at_400_°C": "MoOCl4 → MoOCl3 + Cl", "log10 of a ceiling on the calculated channels' forward rate per second at 200, 300 and 400 °C": {"ωB97M-V": [-3.8, -0.9, 1.0], "PBE0-D3(BJ)": [-5.6, -2.3, -0.1], "r²SCAN-D4": [-8.2, -4.3, -1.8], "ωB97M(2)": [-5.7, -2.4, -0.2], "CCSD(T)": [-4.7, -1.6, 0.4]}}, "SiH3CH3": {"fastest_at_400_°C": "SiH3CH3 → SiHCH3 + H2", "doubts": ["This molecule is one of the check's. At 915 °C and high pressure, ωB97M-V's rate for single molecules is 1.8 times too slow."], "log10 of the calculated channels' forward rate per second at 200, 300 and 400 °C": {"ωB97M-V": [-14.1, -9.2, -5.7], "PBE0-D3(BJ)": [-12.9, -8.2, -4.9], "r²SCAN-D4": [-12.6, -7.9, -4.7], "ωB97M(2)": [-15.1, -10.0, -6.4], "CCSD(T)": [-14.6, -9.5, -6.0]}}}}, "simulated_growth": {"about": "Simulated every 25 °C. Growth is the metal's atoms a nm² in the last cycle, and counts from 0.15. It's unlimited, as in chemical vapour deposition, if it's over 30 or if a dose of the precursor by itself still deposits over a quarter as much after 200 to 1,900 s of it, on the shared steps, which lack any traps or routes that this cycle's add. That deposit may then still be changing, by tenfold or more. What one reactant deposits otherwise is named at about that share, and etching is a net loss of the metal. Such rates assume an endless supply of gas. Self-limited growth needn't be saturated, since the cycle may clear the residues that stop a reactant by itself. A window is where growth is self-limited, the metal's share of the deposit is within 9 at.% of the film's, the precursor doesn't go on depositing with its residues, and no foreign solid is named. One is named only if it's favoured at the end of every dose (in unlimited growth, of the precursor's), among the elements and the incomplete set of compounds, nearly all binary, that were calculated. The face also has to hold over one atom a nm² of each of its foreign elements, even if only in whole ligands, so a solid may be favoured within a window too. Of several, the one that gains most for each of its atoms is named, though another may be more stable. Where the cycles swing, and no solid passes that test in all of them, one that passes it in over half of them is named. All four functionals put every checked deposition from a halide, a carbonyl or RuO4 too far uphill, by about half of its enthalpy's mean size, so a lack of growth, or etching, may be false even where they agree.", "doubt": "SiO leaves as fast as its vapour pressure in the model allows at 550 to 650 °C in rev-vdW-DF2; 550 to 650 °C in optB88-vdW; 425 to 475 °C in RPBE. That rate is an upper bound, and the pressure can be several powers of ten off, so any etching, onset or end of growth there is unsure. Up to 400 °C the film is etched as MoOCl3 in only some functionals (200 to 400 °C in RPBE), so that may be their error. Near or below the simulated amounts of O*, DFT's layers rebuild the face or react, so their saturation is unsure, and a real face may go on reacting.", "rev-vdW-DF2": {"°C": [100, 150, 200, 250, 300, 350, 400], "Mo in a cycle": [0, 0, 0, 0, 0, 0, 0], "Si in a cycle": [0, 0, 0, 0.011, 0, 0, 0], "Mo from the precursor alone": [0, 0, 0, 0, 0, 0, 0], "where_the_layer_swings_from_cycle_to_cycle_so_that_the_last_ones'_mean_is_given": "550 °C", "at_400_°C_where_the_cycles_give_no_growth": {"left_on_each_nm2": {"O*": 21, "Si*": 18}}}, "r²SCAN+rVV10": {"outcomes": {"50 to 350 °C": "no growth of Mo5Si3, with solid C favoured", "375 to 650 °C": "no growth of Mo5Si3, with solid SiO2 favoured"}, "°C": [100, 150, 200, 250, 300, 350, 400], "Mo in a cycle": [0, 0, 0, 0, 0, 0, 0], "Si in a cycle": [0, 0, 0, 0, 0.017, 0, 0], "Mo from the precursor alone": [0, 0, 0, 0, 0, 0, 0], "at_400_°C_where_the_cycles_give_no_growth": {"left_on_each_nm2": {"O*": 22, "Si*": 18}}}, "optB88-vdW": {"°C": [100, 150, 200, 250, 300, 350, 400], "Mo in a cycle": [0, 0, 0, 0, 0, 0, 0], "Si in a cycle": [0, 0, 0, 0, 0.0084, 0, 0], "Mo from the precursor alone": [0, 0, 0, 0, 0, 0, 0], "at_400_°C_where_the_cycles_give_no_growth": {"left_on_each_nm2": {"O*": 20, "Si*": 18}}}, "RPBE": {"outcomes": {"50 to 175 °C": "no growth of Mo5Si3, with solid C favoured", "200 to 250 °C": "etching, with solid C favoured", "275 °C": "etching, with solid C favoured; a dose converts or removes nearly all of the main solid within reach, so the amounts may depend on that assumed depth", "300 to 650 °C": "etching; a dose converts or removes nearly all of the main solid within reach, so the amounts may depend on that assumed depth"}, "°C": [100, 150, 200, 250, 300, 350, 400], "Mo in a cycle": [0, -0.024, -9.4], "Si in a cycle": [0, -0.015], "Mo from the precursor alone": [0, 0, -0.023, 0, 0, -0.0082, "etches all within reach"], "where_the_layer_swings_from_cycle_to_cycle_so_that_the_last_ones'_mean_is_given": "325 to 350 °C"}, "rev-vdW-DF2, if a metal atom can join or leave the film with one halogen, as at a kink": {"50 to 300 °C": "no growth of Mo5Si3, with solid C favoured", "325 to 375 °C": "no growth of Mo5Si3, with solid SiO2 favoured", "550 °C": "no growth of Mo5Si3, with solid SiO2 favoured; a dose converts or removes nearly all of the main solid within reach, so the amounts may depend on that assumed depth", "575 °C": "self-limited growth, off the film's composition, with solid SiO2 favoured; a dose converts or removes nearly all of the main solid within reach, so the amounts may depend on that assumed depth", "600 to 650 °C": "etching; a dose converts or removes nearly all of the main solid within reach, so the amounts may depend on that assumed depth"}}, "one_simulated_cycle": {"about": "Cycle 100 of rev-vdW-DF2's simulation at 400 °C, on each nm². Only the largest amounts are given.", "doses": [{"dose": "MoOCl4", "gases_given_off_less_taken_up": {}, "left_after_its_purge": {"O*": 21, "Si*": 18}, "change_in_solids": {}}, {"dose": "SiH3CH3", "gases_given_off_less_taken_up": {}, "left_after_its_purge": {"O*": 21, "Si*": 18}, "change_in_solids": {}}]}, "simulated_window_up_to_400_°C": {"rev-vdW-DF2": "none", "r²SCAN+rVV10": "none", "optB88-vdW": "none", "RPBE": "none", "agreement": "No functional has one.", "rev-vdW-DF2, if every adsorbate crowds every other": "none", "rev-vdW-DF2, if a metal atom can join or leave the film with one halogen, as at a kink": "none"}}